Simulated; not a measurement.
{"formula": "Rb2Li5B7O14", "space_group": "Ama2", "property": "electronic permittivity and Born charges", "method": {"name": "HSE06 perturbation theory, with the ions held, on the structure from r²SCAN", "program": "dft", "known_error": "In our tests of HSE06 on 19 crystals without moments, the electronic permittivity was typically 2% from the measured one, and at worst 35% too low."}, "notes": ["The indices and the reflectance, at normal incidence, hold well below the gap and above the vibrations, and the polarisability is by Clausius and Mossotti's relation. A single permittivity is a mean over directions, and the single index and the reflectance follow from the mean electronic permittivity. The principal indices are listed lowest first, and the birefringence is their spread.", "Tensors have x along a and y in the plane of a and b, and a Born tensor is that of the atom at its site's listed position, with a row for each direction of the field. An element's sites are numbered in the structure's order.", "The structure's stability wasn't tested in HSE06.", "The remaining notes are on the crystal's structure and ground state.", "The gap in r²SCAN is typically 20 to 30% too narrow, by our tests."], "structure": {"cell": {"a": 20.637, "b": 13.455, "c": 4.399}, "sites": [["Rb", "8c", 0.1551, 0.1939, 0], ["Li", "4b", 0.25, 0.3364, 0.5039], ["Li", "8c", 0.0113, 0.084, 0.9859], ["Li", "8c", 0.0629, 0.4842, 0.9825], ["B", "4b", 0.25, 0.098, 0.4981], ["B", "8c", 0.0066, 0.1996, 0.5084], ["B", "8c", 0.1262, 0.4308, 0.5104], ["B", "8c", 0.1895, 0.4363, 0.0066], ["O", "4b", 0.25, 0.1974, 0.4957], ["O", "4b", 0.25, 0.3914, 0.9079], ["O", "8c", 0.0078, 0.2181, 0.8258], ["O", "8c", 0.0186, 0.1091, 0.4115], ["O", "8c", 0.072, 0.4784, 0.4198], ["O", "8c", 0.1334, 0.4049, 0.8172], ["O", "8c", 0.1758, 0.4013, 0.321], ["O", "8c", 0.1919, 0.0457, 0.4987]], "relaxed_in": "r²SCAN", "starting_structure": "a measured one from the Crystallography Open Database"}, "values": {"electronic_permittivity": 2.4, "refractive_index": 1.55, "principal_refractive_indices": [1.535, 1.553, 1.558], "birefringence": 0.023, "reflectance_below_the_gap": 0.046, "electronic_polarisability_Å3_per_formula_unit": 23.2, "electronic_permittivity_tensor": [[2.36, 0, 0], [0, 2.41, 0], [0, 0, 2.43]], "born_charges_e": [{"site": "Rb", "mean": 1.24, "tensor": [[1.15, 0.01, 0.01], [0, 1.32, -0.01], [0.03, -0.02, 1.24]]}, {"site": "Li1", "mean": 1.04, "tensor": [[0.92, 0, 0], [0, 1.19, 0], [0, 0.01, 1.01]]}, {"site": "Li2", "mean": 1.05, "tensor": [[1.09, -0.06, 0], [-0.01, 1.05, 0.02], [0.01, -0.04, 1.02]]}, {"site": "Li3", "mean": 1.08, "tensor": [[1.12, -0.07, 0.02], [0.02, 1.05, 0], [-0.03, 0.03, 1.06]]}, {"site": "B1", "mean": 1.84, "tensor": [[2.24, 0, 0], [0, 2.82, -0.01], [0, -0.02, 0.46]]}, {"site": "B2", "mean": 2.14, "tensor": [[0.87, -0.35, 0.05], [-0.36, 2.7, 0.3], [0.18, -0.19, 2.86]]}, {"site": "B3", "mean": 2.02, "tensor": [[2.35, -0.86, 0.08], [-0.65, 1.0, -0.22], [-0.28, -0.16, 2.7]]}, {"site": "B4", "mean": 2.36, "tensor": [[2.42, 0.24, -0.21], [0.07, 2.16, 0], [0.24, -0.06, 2.51]]}, {"site": "O1", "mean": -1.64, "tensor": [[-1.25, 0, 0], [0, -2.4, 0.01], [0, 0, -1.27]]}, {"site": "O2", "mean": -1.61, "tensor": [[-2.2, 0, 0], [0, -1.38, -0.19], [0, -0.18, -1.25]]}, {"site": "O3", "mean": -1.62, "tensor": [[-0.75, 0.19, 0.09], [0.2, -1.68, -0.67], [0.11, -0.7, -2.44]]}, {"site": "O4", "mean": -1.62, "tensor": [[-1.2, 0.22, 0.07], [0.15, -2.17, -0.29], [0.04, -0.18, -1.48]]}, {"site": "O5", "mean": -1.65, "tensor": [[-2.13, 0.5, -0.21], [0.35, -1.34, 0.11], [-0.15, 0.08, -1.48]]}, {"site": "O6", "mean": -1.65, "tensor": [[-1.56, -0.02, -0.47], [-0.09, -1.07, 0.09], [-0.53, 0.17, -2.32]]}, {"site": "O7", "mean": -1.62, "tensor": [[-1.58, 0.23, 0.63], [0.19, -1.06, 0.11], [0.66, 0.02, -2.22]]}, {"site": "O8", "mean": -1.55, "tensor": [[-1.63, -0.54, 0.01], [-0.49, -2.09, -0.01], [-0.03, 0.03, -0.92]]}]}, "ground_state": {"method": "r²SCAN", "program": "dft", "energy_above_hull_meV_per_atom": 0, "magnetic_order": "none"}, "run_times": {"this_property": ["HSE06 single point (56 atoms, 12 k-points): 85 s on 16 vCPUs (Intel Xeon).", "HSE06 DFPT permittivity and Born charges with their ground state (56 atoms, 12 k-points, further k-points of its own for the field's response): 87 s on 32 vCPUs (AMD EPYC).", "Together these used 69 vCPU-minutes."]}}